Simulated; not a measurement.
{"formula": "Ba5Mg4Ag", "space_group": "P4/mmm", "property": "electric field gradients and quadrupole couplings", "method": {"name": "r²SCAN", "program": "dft", "known_error": "In our tests on 74 crystals, 83 quadrupole couplings of various elements lay typically 10% from the measured ones, and within 25% four times in five, though small ones can be far off."}, "notes": ["The gradients are for atoms at rest. Vzz is the tensor's principal value of largest size. A coupling is the size of eQVzz/h, for the isotope's tabulated quadrupole moment Q (Stone, IAEA, INDC(NDS)-0833, 2021). A site's number counts its element's sites in the structure's order."], "caution": "Some of these results are doubtful; see the notes after them.", "values": {"sites": {"Ba1": {"Vzz_1e21_V_per_m2": -2.2, "asymmetry": 0.0, "isotope": "137Ba", "quadrupole_coupling_size_MHz": 12.6, "highest_NQR_line_MHz": 6.28}, "Ba2": {"Vzz_1e21_V_per_m2": -1.61, "asymmetry": 0.0, "isotope": "137Ba", "quadrupole_coupling_size_MHz": 9.21, "highest_NQR_line_MHz": 4.6}, "Ba3": {"Vzz_1e21_V_per_m2": 1.88, "asymmetry": 0.0, "isotope": "137Ba", "quadrupole_coupling_size_MHz": 10.7, "highest_NQR_line_MHz": 5.36}, "Mg1": {"Vzz_1e21_V_per_m2": -0.02}, "Mg2": {"Vzz_1e21_V_per_m2": 0.08, "asymmetry": 0.0, "Vzz_axis": "along c", "isotope": "25Mg", "quadrupole_coupling_size_MHz": 0.372, "highest_NQR_line_MHz": 0.112}, "Ag": {"Vzz_1e21_V_per_m2": -2.55, "asymmetry": 0.0}}}, "structure": {"cell": {"a": 4.284, "c": 21.941}, "sites": [["Ba", "1a", 0, 0, 0], ["Ba", "2g", 0, 0, 0.2046], ["Ba", "2g", 0, 0, 0.4107], ["Mg", "2h", 0.5, 0.5, 0.1033], ["Mg", "2h", 0.5, 0.5, 0.3061], ["Ag", "1d", 0.5, 0.5, 0.5]], "relaxed_in": "r²SCAN", "starting_structure": "a calculated one from the Alexandria database"}, "ground_state": {"method": "r²SCAN", "program": "dft", "energy_above_hull_meV_per_atom": 32, "magnetic_order": "none"}, "notes_on_the_results": {"notes": ["At Ba1, Ba2, Ba3 and Ag, a coarser mesh of k-points may change the gradient by up to a quarter, or by 0.04 × 10²¹ V/m² where it is small.", "At Mg1 the asymmetry comes out as 0.00, with Vzz along c, and 25Mg's coupling and highest NQR line as 0.104 and 0.031 MHz. Only Vzz is given as a value, and it shows only that the gradient is near zero, since in a metal so small a one may be mostly the k-mesh's noise."]}, "run_times": {"this_property": ["r²SCAN single point with electric field gradients, 2 runs (10 atoms): 9 s (484 k-points) and 19 s (1,024 k-points) on 16 vCPUs (AMD EPYC)."]}}